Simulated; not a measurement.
{"formula": "Li2MnCrO4", "space_group": "C2/c", "property": "relaxed structure and formation energy", "method": {"name": "r²SCAN+U (U = 1.7 eV on Mn and 1 eV on Cr)", "program": "dft", "known_error": "On oxides and halides with a U in our tests, it missed measured formation enthalpies by 0.03 eV per atom and volumes by 1% on average. Its competing phases and elements may have used any of our builds. Put on one zero, their energies agreed within 0.13 meV per atom in nine of ten, but about one magnetic run in fifty ended in another state."}, "notes": ["A learned potential took the relaxation's first steps, and DFT finished it. No distortion of lower symmetry was looked for, except any that an order of spins or orbitals brings, so the crystal may be unstable against one.", "The hull is built from a list of measured and predicted phases of these elements, in the same method. Most of those were relaxed by a learned potential and then loosely by DFT, which in a few left the potential's cell as it was.", "The energies of the metals with a U, and of O₂, F₂ and Cl₂, each have a shift that is fitted to measured formation enthalpies.", "A label such as Li1 counts that element's sites, in the structure's order.", "The formation energy is relative to bcc Li, Mn's fitted energy, Cr's fitted energy and O₂'s fitted energy.", "The relaxed crystal is itself among the listed phases, one from the Materials Project.", "In our tests on oxides, the gap in r²SCAN with a U missed measured ones by 0.5 eV on average, and was about as often too wide as too narrow.", "r²SCAN+U can choose the wrong magnetic order, or give one to a crystal that really has none."], "caution": "Some of these results are doubtful; see the notes after them.", "structure": {"cell": {"a": 8.075, "b": 8.17, "c": 5.869, "beta": 132.33}, "sites": [["Li", "4a", 0, 0, 0], ["Li", "4c", 0.25, 0.25, 0], ["Mn", "4d", 0.25, 0.25, 0.5], ["Cr", "4b", 0, 0.5, 0], ["O", "8f", 0.0197, 0.2567, 0.5135], ["O", "8f", 0.2292, 0.4897, 0.4643]], "relaxed_in": "r²SCAN+U (U = 1.7 eV on Mn and 1 eV on Cr)", "before_relaxation": {"source": "a calculated one from the Materials Project", "space_group": "C2/c", "cell": {"a": 8.26, "b": 8.254, "c": 6.001, "beta": 132.78}, "sites": [["Li", "4a", 0, 0, 0], ["Li", "4c", 0.25, 0.25, 0], ["Mn", "4d", 0.25, 0.25, 0.5], ["Cr", "4b", 0, 0.5, 0], ["O", "8f", 0.0204, 0.2554, 0.5136], ["O", "8f", 0.2289, 0.4901, 0.4667]]}}, "values": {"formation_energy_eV_per_atom": -2.276, "energy_above_hull_meV_per_atom": 18, "band_gap_eV": 1.7, "gap_is_direct": false, "least_direct_gap_eV": 1.72, "density_g_per_cm3": 4.29, "volume_Å3_per_atom": 8.95, "magnetic_order": "antiferromagnetic", "kind_of_order_is_decided_in_this_method": true, "net_moment_μB_per_formula_unit": 0.0, "dimensions_of_bonding": 3, "is_polar": false, "nearest_neighbours_Å": {"Mn–O": 1.91, "Cr–O": 1.99, "Li–O": 2.05}, "neighbours": {"Li1": "6 O (2 at 2.05, 2 at 2.10 and 2 at 2.33 Å) [LiO₆ octahedron, uneven bonds, angles 84 to 96°]", "Li2": "6 O (2 at 2.11 and 4 at 2.13 Å) [LiO₆ octahedron, angles 84 to 96°]", "Mn": "6 O (2 at 1.91, 2 at 1.96 and 2 at 2.23 Å) [MnO₆ octahedron, uneven bonds, angles 84 to 96°]", "Cr": "6 O (2 at 1.99, 2 at 2.00 and 2 at 2.02 Å) [CrO₆ octahedron, angles 85 to 95°]", "O1": "2 Mn at 1.91 and 2.23 Å, 1 Cr at 1.99 Å and 3 Li (1 at 2.10, 1 at 2.11 and 1 at 2.13 Å)", "O2": "1 Mn at 1.96 Å, 2 Cr at 2.00 and 2.02 Å and 3 Li (1 at 2.05, 1 at 2.13 and 1 at 2.33 Å)"}, "shortest_distances_of_other_pairs_Å": {"Li–Li": 2.87, "Li–Mn": 2.87, "Li–Cr": 2.87, "Mn–Cr": 2.87, "Cr–Cr": 2.93, "Mn–Mn": 2.99}, "lowest_mixture_of_other_formulas": [{"formula": "LiCrO2", "space_group": "R-3m", "share_of_atoms": 0.5, "formation_energy_eV_per_atom": -2.41, "structure_is_from": "the Materials Project"}, {"formula": "LiMnO2", "space_group": "P2_1/c", "share_of_atoms": 0.5, "formation_energy_eV_per_atom": -2.177, "structure_is_by_analogy": true}], "energy_above_that_mixture_meV_per_atom": 18}, "notes_on_the_results": {"notes": ["Through its 6 O, Li1 shares edges with 6 Li, 4 Mn and 2 Cr, and corners with 6 Cr. Through its 6 O, Li2 shares edges with 6 Li, 2 Mn and 4 Cr, and corners with 6 Mn. Through its 6 O, Mn shares edges with 6 Li, 2 Mn and 4 Cr, and corners with 6 Li. Through its 6 O, Cr shares edges with 6 Li, 4 Mn and 2 Cr, and corners with 6 Li.", "The LiMnO₂ in the mixture lies 10 meV per atom below a measured form, which is in space group Pmmn (COD 4001898).", "Another structure of this formula, one from the Materials Project in space group P-1, is level with the crystal, and has nearly the same volume.", "Occupations of the d shells' natural orbitals, out of 1 for each spin, with U = 1 eV on Cr and 1.7 eV on Mn: Mn, majority 1.00 × 3, 0.98, 0.47 and minority 0.25, 0.16, 0.09 × 2, 0.06; Cr, majority 0.99, 0.98 × 2, 0.31, 0.30 and minority 0.25, 0.24, 0.11, 0.10, 0.09.", "The electrons with a U may settle in several states, and this is the lowest that a search found in this cell.", "The band gap is indirect, from a point near k = (0.4, 0, −0.2) to the zone-boundary point k = (1, 0, −0.5). The least direct gap lies at the zone-boundary point k = (1, 0, −0.5). Here k is in the reciprocal axes of the conventional cell."]}, "run_times": {"relaxation_and_ground_state": ["r²SCAN+U single point, 19 runs (spin-polarised): from 12 s (16 atoms, 48 k-points, light settings) to 38 s (32 atoms, 24 k-points, light settings) on 4 vCPUs (Intel Xeon), summing to 7.4 min.", "r²SCAN+U single point, 2 runs (16 atoms, 300 k-points, spin-polarised): 22 to 35 s each on 16 vCPUs (Intel Xeon).", "r²SCAN+U search for the lowest filling of the orbitals, 2 runs (16 atoms, 16 k-points, spin-polarised, light settings): 23 to 51 s each on 4 vCPUs (Intel Xeon).", "r²SCAN+U relaxation, 2 runs (16 atoms, 4×4×4 k-mesh, spin-polarised, 6 steps): 22 to 26 s each on 16 vCPUs.", "r²SCAN+U single point with band energies, 3 runs (16 atoms, 300 k-points, spin-polarised): from 28 s (bands at 53 k-points) to 37 s (bands at 230 k-points) on 16 vCPUs (Intel Xeon), summing to 98 s.", "Together these used 89 vCPU-minutes."]}}